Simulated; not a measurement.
{"material": "amorphous Ti₀.₆Sc₀.₄O₁.₈ on 4H-SiC", "family": "amorphous insulators on GaN and silicon carbide", "design": {"channel": "4H-SiC", "host": "Ti", "guest": "Sc", "share": 0.4, "nitrogen": 0}, "what": "one periodic stack of amorphous Ti₀.₆Sc₀.₄O₁.₈ and 4H-SiC(0001), with two interfaces", "formula": "Sc14Ti21C120H24O75Si120", "method": "Quenched from the melt with the learned potential PET-MAD, and partly relaxed in r²SCAN with the channel's inner planes held. The barriers use this stack's line-up, HSE06 edges for the channel, and dielectric-dependent PBE0 edges for the vibrating glass. The channel is two mirrored halves, whose backs are capped with hydrogen and face each other across a gap.", "check_against_measurements": {"summary": "Barriers for holes were compared with 18 photoemission values from three groups, mostly of simple oxides on GaN. A change of insulator within one group's values was 0.63 eV off, against 1.03 eV for predicting no change, but among the metal oxides alone it was hardly better than predicting no change. Barriers for electrons failed the same check (1.6 eV off, no better than no change), and oxynitrides, the interface's own dipole and the other properties are unchecked.", "properties": {"barrier for holes": {"bar": "missed, with an error in a change of 0.63 eV, where 0.5 was allowed and predicting no change gives 1.03", "least_change_taken_as_resolved": "0.65 eV"}}, "failed": {"barrier for electrons": "an error in a change of 1.63 eV, against a bar of 0.50 and 1.60 for predicting no change"}}, "known_limit": "Against 12 measured cases on GaN and SiC, ten of this method's conduction edges were within about 0.8 eV, as often high as low. MgO's was about 3 eV too low, and that of an oxide of Al and Ti 1.5 eV too high. So a change in the barrier for electrons between insulators was no better than predicting none.", "caveats": ["By our own rule, a cell is partly crystallised if its cations' strongest Bragg peak is over half a perfect crystal's. Glassy ones have 0.15 to 0.4 of it, and some lie between.", "The hybrid's gaps of these glasses can miss those of real films by about 2 eV either way. Silica's is 9.9 eV against a measured 8.9 (Afanas'ev and Stesmans, 2000), and MgO's barriers on GaN are 2.3 eV for holes and 0.1 for electrons, against a measured 1.2 and 2.8 (Supardan and colleagues, 2019)."], "quench_ps": 13.8, "partly_crystallised": false, "strongest_bragg_peak_of_the_cations": 0.269, "barriers_ev": {"electrons": 0.171, "holes": 1.64}, "r2scan_gap_at_one_k_point_ev": 1.56, "largest_force_left_ev_angstrom": 0.14, "structure_from_learned_potential": {"lattice_angstrom": [[9.228, 5.328, 0.0], [-9.228, 5.328, 0.0], [0.0, 0.0, 45.391]], "sites_fractional": [["Si", 0.9981, 0.4993, 0.6039], ["Si", 0.1668, 0.8336, 0.6039], ["Si", 0.0003, 0.9998, 0.6046], ["Si", 0.1658, 0.3344, 0.603], ["Si", 0.3335, 0.6681, 0.6045], ["Si", 0.336, 0.1709, 0.6027], ["Si", 0.5011, 0.5008, 0.6029], ["Si", 0.6648, 0.833, 0.6048], ["Si", 0.4982, 0.9997, 0.6032], ["Si", 0.6659, 0.334, 0.6023], ["Si", 0.8336, 0.6649, 0.6042], ["Si", 0.8325, 0.1672, 0.6029], ["C", 0.1661, 0.6659, 0.5905], ["C", 0.3334, 0.0019, 0.5896], ["C", 0.1666, 0.1671, 0.5902], ["C", 0.334, 0.5015, 0.59], ["C", 0.4995, 0.834, 0.5901], ["C", 0.501, 0.3357, 0.5888], ["C", 0.6678, 0.6681, 0.5903], ["C", 0.8328, 0.9993, 0.5906], ["C", 0.665, 0.1661, 0.5895], ["C", 0.8333, 0.4999, 0.5895], ["C", 0.9991, 0.8328, 0.5904], ["C", 0.9994, 0.3338, 0.5895], ["Si", 0.1665, 0.6664, 0.5486], ["Si", 0.3333, 0.0002, 0.5482], ["Si", 0.1664, 0.1664, 0.5484], ["Si", 0.3335, 0.5005, 0.5483], ["Si", 0.4999, 0.8333, 0.5485], ["Si", 0.5001, 0.3338, 0.5477], ["Si", 0.667, 0.6671, 0.5485], ["Si", 0.8331, 0.9995, 0.5487], ["Si", 0.6662, 0.1664, 0.548], ["Si", 0.8335, 0.5002, 0.5481], ["Si", 0.9996, 0.8332, 0.5486], ["Si", 0.9999, 0.3336, 0.5481], ["C", 0.1667, 0.5, 0.5345], ["C", 0.3333, 0.8333, 0.5345], ["C", 0.1667, 1.0, 0.5345], ["C", 0.3333, 0.3333, 0.5345], ["C", 0.5, 0.6667, 0.5345], ["C", 0.5, 0.1667, 0.5345], ["C", 0.6667, 0.5, 0.5345], ["C", 0.8333, 0.8333, 0.5345], ["C", 0.6667, 1.0, 0.5345], ["C", 0.8333, 0.3333, 0.5345], ["C", 0.0, 0.6667, 0.5345], ["C", 0.0, 0.1667, 0.5345], ["Si", 0.1667, 0.5, 0.4928], ["Si", 0.3333, 0.8333, 0.4928], ["Si", 0.1667, 1.0, 0.4928], ["Si", 0.3333, 0.3333, 0.4928], ["Si", 0.5, 0.6667, 0.4928], ["Si", 0.5, 0.1667, 0.4928], ["Si", 0.6667, 0.5, 0.4928], ["Si", 0.8333, 0.8333, 0.4928], ["Si", 0.6667, 1.0, 0.4928], ["Si", 0.8333, 0.3333, 0.4928], ["Si", 0.0, 0.6667, 0.4928], ["Si", 0.0, 0.1667, 0.4928], ["C", 0.1667, 0.6667, 0.4789], ["C", 0.3333, 0.0, 0.4789], ["C", 0.1667, 0.1667, 0.4789], ["C", 0.3333, 0.5, 0.4789], ["C", 0.5, 0.8333, 0.4789], ["C", 0.5, 0.3333, 0.4789], ["C", 0.6667, 0.6667, 0.4789], ["C", 0.8333, 0.0, 0.4789], ["C", 0.6667, 0.1667, 0.4789], ["C", 0.8333, 0.5, 0.4789], ["C", 0.0, 0.8333, 0.4789], ["C", 0.0, 0.3333, 0.4789], ["Si", 0.1667, 0.6667, 0.4373], ["Si", 0.3333, 0.0, 0.4373], ["Si", 0.1667, 0.1667, 0.4373], ["Si", 0.3333, 0.5, 0.4373], ["Si", 0.5, 0.8333, 0.4373], ["Si", 0.5, 0.3333, 0.4373], ["Si", 0.6667, 0.6667, 0.4373], ["Si", 0.8333, 0.0, 0.4373], ["Si", 0.6667, 0.1667, 0.4373], ["Si", 0.8333, 0.5, 0.4373], ["Si", 0.0, 0.8333, 0.4373], ["Si", 0.0, 0.3333, 0.4373], ["C", 1.0, 0.5, 0.4236], ["C", 0.1667, 0.8333, 0.4236], ["C", 0.0, 0.0, 0.4236], ["C", 0.1667, 0.3333, 0.4236], ["C", 0.3333, 0.6667, 0.4236], ["C", 0.3333, 0.1667, 0.4236], ["C", 0.5, 0.5, 0.4236], ["C", 0.6667, 0.8333, 0.4236], ["C", 0.5, 1.0, 0.4236], ["C", 0.6667, 0.3333, 0.4236], ["C", 0.8333, 0.6667, 0.4236], ["C", 0.8333, 0.1667, 0.4236], ["Si", 1.0, 0.5, 0.3819], ["Si", 0.1667, 0.8333, 0.3819], ["Si", 0.0, 0.0, 0.3819], ["Si", 0.1667, 0.3333, 0.3819], ["Si", 0.3333, 0.6667, 0.3819], ["Si", 0.3333, 0.1667, 0.3819], ["Si", 0.5, 0.5, 0.3819], ["Si", 0.6667, 0.8333, 0.3819], ["Si", 0.5, 1.0, 0.3819], ["Si", 0.6667, 0.3333, 0.3819], ["Si", 0.8333, 0.6667, 0.3819], ["Si", 0.8333, 0.1667, 0.3819], ["C", 0.1667, 0.6667, 0.368], ["C", 0.3333, 0.0, 0.368], ["C", 0.1667, 0.1667, 0.368], ["C", 0.3333, 0.5, 0.368], ["C", 0.5, 0.8333, 0.368], ["C", 0.5, 0.3333, 0.368], ["C", 0.6667, 0.6667, 0.368], ["C", 0.8333, 0.0, 0.368], ["C", 0.6667, 0.1667, 0.368], ["C", 0.8333, 0.5, 0.368], ["C", 0.0, 0.8333, 0.368], ["C", 0.0, 0.3333, 0.368], ["H", 0.1667, 0.6667, 0.3444], ["H", 0.3333, 0.0, 0.3444], ["H", 0.1667, 0.1667, 0.3444], ["H", 0.3333, 0.5, 0.3444], ["H", 0.5, 0.8333, 0.3444], ["H", 0.5, 0.3333, 0.3444], ["H", 0.6667, 0.6667, 0.3444], ["H", 0.8333, 0.0, 0.3444], ["H", 0.6667, 0.1667, 0.3444], ["H", 0.8333, 0.5, 0.3444], ["H", 0.0, 0.8333, 0.3444], ["H", 0.0, 0.3333, 0.3444], ["Si", 0.9993, 0.5045, 0.0003], ["Si", 0.1716, 0.8399, 0.9978], ["Si", 0.0013, 0.0116, 0.997], ["Si", 0.1679, 0.3359, 0.0012], ["Si", 0.3311, 0.6665, 0.0001], ["Si", 0.3355, 0.1673, 0.9989], ["Si", 0.5013, 0.5052, 0.0005], ["Si", 0.6636, 0.8381, 0.002], ["Si", 0.4972, 0.0002, 0.0027], ["Si", 0.6678, 0.3372, 0.9998], ["Si", 0.8318, 0.6712, 0.999], ["Si", 0.8289, 0.1678, 1.0], ["C", 0.1663, 0.6708, 0.013], ["C", 0.3322, 0.0024, 0.0146], ["C", 0.1693, 0.1692, 0.0133], ["C", 0.3342, 0.5023, 0.0146], ["C", 0.496, 0.833, 0.0152], ["C", 0.5004, 0.3365, 0.0127], ["C", 0.6674, 0.671, 0.0138], ["C", 0.8337, 0.0038, 0.0139], ["C", 0.665, 0.17, 0.0143], ["C", 0.8328, 0.5049, 0.0139], ["C", 0.0012, 0.8394, 0.0106], ["C", 0.9983, 0.3353, 0.0131], ["Si", 0.1667, 0.6678, 0.0551], ["Si", 0.3325, 0.0002, 0.0557], ["Si", 0.1671, 0.1665, 0.0551], ["Si", 0.3336, 0.5004, 0.0558], ["Si", 0.4989, 0.8328, 0.0562], ["Si", 0.4997, 0.3336, 0.0551], ["Si", 0.667, 0.6672, 0.0556], ["Si", 0.8341, 0.0009, 0.0554], ["Si", 0.6667, 0.1676, 0.0558], ["Si", 0.8332, 0.5011, 0.0554], ["Si", 0.0004, 0.8347, 0.0542], ["Si", 0.9994, 0.3335, 0.0553], ["C", 0.1667, 0.5, 0.0692], ["C", 0.3333, 0.8333, 0.0692], ["C", 0.1667, 1.0, 0.0692], ["C", 0.3333, 0.3333, 0.0692], ["C", 0.5, 0.6667, 0.0692], ["C", 0.5, 0.1667, 0.0692], ["C", 0.6667, 0.5, 0.0692], ["C", 0.8333, 0.8333, 0.0692], ["C", 0.6667, 1.0, 0.0692], ["C", 0.8333, 0.3333, 0.0692], ["C", 0.0, 0.6667, 0.0692], ["C", 0.0, 0.1667, 0.0692], ["Si", 0.1667, 0.5, 0.1109], ["Si", 0.3333, 0.8333, 0.1109], ["Si", 0.1667, 1.0, 0.1109], ["Si", 0.3333, 0.3333, 0.1109], ["Si", 0.5, 0.6667, 0.1109], ["Si", 0.5, 0.1667, 0.1109], ["Si", 0.6667, 0.5, 0.1109], ["Si", 0.8333, 0.8333, 0.1109], ["Si", 0.6667, 1.0, 0.1109], ["Si", 0.8333, 0.3333, 0.1109], ["Si", 0.0, 0.6667, 0.1109], ["Si", 0.0, 0.1667, 0.1109], ["C", 0.1667, 0.6667, 0.1248], ["C", 0.3333, 0.0, 0.1248], ["C", 0.1667, 0.1667, 0.1248], ["C", 0.3333, 0.5, 0.1248], ["C", 0.5, 0.8333, 0.1248], ["C", 0.5, 0.3333, 0.1248], ["C", 0.6667, 0.6667, 0.1248], ["C", 0.8333, 0.0, 0.1248], ["C", 0.6667, 0.1667, 0.1248], ["C", 0.8333, 0.5, 0.1248], ["C", 0.0, 0.8333, 0.1248], ["C", 0.0, 0.3333, 0.1248], ["Si", 0.1667, 0.6667, 0.1664], ["Si", 0.3333, 0.0, 0.1664], ["Si", 0.1667, 0.1667, 0.1664], ["Si", 0.3333, 0.5, 0.1664], ["Si", 0.5, 0.8333, 0.1664], ["Si", 0.5, 0.3333, 0.1664], ["Si", 0.6667, 0.6667, 0.1664], ["Si", 0.8333, 0.0, 0.1664], ["Si", 0.6667, 0.1667, 0.1664], ["Si", 0.8333, 0.5, 0.1664], ["Si", 0.0, 0.8333, 0.1664], ["Si", 0.0, 0.3333, 0.1664], ["C", 1.0, 0.5, 0.1802], ["C", 0.1667, 0.8333, 0.1802], ["C", 0.0, 0.0, 0.1802], ["C", 0.1667, 0.3333, 0.1802], ["C", 0.3333, 0.6667, 0.1802], ["C", 0.3333, 0.1667, 0.1802], ["C", 0.5, 0.5, 0.1802], ["C", 0.6667, 0.8333, 0.1802], ["C", 0.5, 1.0, 0.1802], ["C", 0.6667, 0.3333, 0.1802], ["C", 0.8333, 0.6667, 0.1802], ["C", 0.8333, 0.1667, 0.1802], ["Si", 1.0, 0.5, 0.2219], ["Si", 0.1667, 0.8333, 0.2219], ["Si", 0.0, 0.0, 0.2219], ["Si", 0.1667, 0.3333, 0.2219], ["Si", 0.3333, 0.6667, 0.2219], ["Si", 0.3333, 0.1667, 0.2219], ["Si", 0.5, 0.5, 0.2219], ["Si", 0.6667, 0.8333, 0.2219], ["Si", 0.5, 1.0, 0.2219], ["Si", 0.6667, 0.3333, 0.2219], ["Si", 0.8333, 0.6667, 0.2219], ["Si", 0.8333, 0.1667, 0.2219], ["C", 0.1667, 0.6667, 0.2358], ["C", 0.3333, 0.0, 0.2358], ["C", 0.1667, 0.1667, 0.2358], ["C", 0.3333, 0.5, 0.2358], ["C", 0.5, 0.8333, 0.2358], ["C", 0.5, 0.3333, 0.2358], ["C", 0.6667, 0.6667, 0.2358], ["C", 0.8333, 0.0, 0.2358], ["C", 0.6667, 0.1667, 0.2358], ["C", 0.8333, 0.5, 0.2358], ["C", 0.0, 0.8333, 0.2358], ["C", 0.0, 0.3333, 0.2358], ["H", 0.1667, 0.6667, 0.2593], ["H", 0.3333, 0.0, 0.2593], ["H", 0.1667, 0.1667, 0.2593], ["H", 0.3333, 0.5, 0.2593], ["H", 0.5, 0.8333, 0.2593], ["H", 0.5, 0.3333, 0.2593], ["H", 0.6667, 0.6667, 0.2593], ["H", 0.8333, 0.0, 0.2593], ["H", 0.6667, 0.1667, 0.2593], ["H", 0.8333, 0.5, 0.2593], ["H", 0.0, 0.8333, 0.2593], ["H", 0.0, 0.3333, 0.2593], ["O", 0.7477, 0.9427, 0.7443], ["Sc", 0.1308, 0.4485, 0.7364], ["O", 0.1699, 0.8562, 0.7496], ["O", 0.6832, 0.3516, 0.9634], ["O", 0.6561, 0.0115, 0.6902], ["O", 0.0055, 0.0033, 0.6405], ["Ti", 0.8182, 0.3151, 0.7636], ["O", 0.6662, 0.1609, 0.739], ["O", 0.7596, 0.6809, 0.9002], ["O", 0.2575, 0.2651, 0.8609], ["Sc", 0.6515, 0.9934, 0.8777], ["O", 0.8281, 0.6502, 0.6403], ["O", 0.6533, 0.8223, 0.6408], ["Ti", 0.5214, 0.2877, 0.7841], ["O", 0.8627, 0.4693, 0.9074], ["O", 0.0061, 0.0461, 0.962], ["O", 0.0601, 0.0829, 0.9008], ["O", 0.8371, 0.3449, 0.6853], ["O", 0.5971, 0.0602, 0.8389], ["Ti", 0.8652, 0.5217, 0.6695], ["Ti", 0.9962, 0.9876, 0.6809], ["O", 0.4964, 0.6622, 0.6885], ["Ti", 0.762, 0.2769, 0.8349], ["Ti", 0.6571, 0.0081, 0.9426], ["Sc", 0.6689, 0.1712, 0.6652], ["O", 0.8292, 0.1748, 0.6387], ["O", 0.7246, 0.9325, 0.9152], ["Sc", 0.3168, 0.4741, 0.8777], ["O", 0.9866, 0.5121, 0.9641], ["O", 0.2006, 0.8603, 0.9619], ["O", 0.1615, 0.4432, 0.6935], ["O", 0.3118, 0.825, 0.8363], ["O", 0.3556, 0.8946, 0.6966], ["Ti", 0.8352, 0.5031, 0.9447], ["O", 0.9952, 0.6532, 0.6929], ["O", 0.449, 0.0863, 0.7853], ["O", 0.8434, 0.831, 0.6921], ["O", 0.4606, 0.6201, 0.9128], ["Sc", 0.998, 0.3119, 0.6677], ["O", 0.5441, 0.0292, 0.9138], ["O", 0.1495, 0.5219, 0.8793], ["O", 0.5008, 0.4946, 0.6395], ["O", 0.349, 0.1539, 0.9627], ["O", 0.4971, 0.1804, 0.6873], ["Sc", 0.6823, 0.6826, 0.6697], ["Sc", 0.4609, 0.4547, 0.7301], ["O", 0.1634, 0.3427, 0.639], ["Ti", 0.1818, 0.0681, 0.8749], ["O", 0.2958, 0.5201, 0.8336], ["Sc", 0.1631, 0.6099, 0.8358], ["Ti", 0.3483, 0.0093, 0.9397], ["O", 0.8095, 0.2083, 0.8696], ["O", 0.3795, 0.3612, 0.6891], ["O", 0.6499, 0.8445, 0.9662], ["O", 0.659, 0.3312, 0.6385], ["Ti", 0.96, 0.8001, 0.8196], ["O", 0.9063, 0.8488, 0.7875], ["Ti", 0.9551, 0.3903, 0.8869], ["Sc", 0.7152, 0.7703, 0.7673], ["O", 0.1775, 0.3438, 0.9654], ["Ti", 0.4339, 0.3179, 0.8418], ["O", 0.1777, 0.8436, 0.6391], ["Sc", 0.3268, 0.4982, 0.6664], ["Sc", 0.4585, 0.0908, 0.7324], ["O", 0.792, 0.6694, 0.8359], ["Ti", 0.1661, 0.7894, 0.7126], ["Ti", 0.6796, 0.6747, 0.865], ["O", 0.9789, 0.5039, 0.759], ["O", 0.4446, 0.2622, 0.7452], ["O", 0.815, 0.6591, 0.9619], ["O", 0.0577, 0.7038, 0.8075], ["O", 0.305, 0.4538, 0.7557], ["O", 0.1546, 0.9718, 0.6937], ["O", 0.0645, 0.9386, 0.848], ["O", 0.4941, 0.9917, 0.9667], ["O", 0.3539, 0.1853, 0.6389], ["Ti", 0.1237, 0.6815, 0.7711], ["O", 0.2327, 0.616, 0.7891], ["O", 0.2519, 0.3575, 0.9157], ["Ti", 0.7921, 0.0868, 0.722], ["O", 0.6746, 0.4897, 0.6838], ["O", 0.9301, 0.4478, 0.845], ["O", 0.5139, 0.4866, 0.8632], ["O", 0.4963, 0.9991, 0.6401], ["Ti", 0.3644, 0.539, 0.7952], ["Ti", 0.071, 0.198, 0.9312], ["O", 0.8053, 0.1554, 0.9641], ["O", 0.7012, 0.3943, 0.7718], ["O", 0.3428, 0.6703, 0.6406], ["O", 0.9374, 0.2592, 0.7415], ["O", 0.2716, 0.0162, 0.9055], ["O", 0.2057, 0.6616, 0.7308], ["O", 0.8198, 0.2456, 0.7995], ["O", 0.5349, 0.6868, 0.7928], ["O", 0.9557, 0.1303, 0.6932], ["O", 0.9855, 0.4915, 0.6401], ["Sc", 0.4947, 0.8328, 0.671], ["O", 0.505, 0.521, 0.9638], ["Ti", 0.4197, 0.0068, 0.8257], ["Ti", 0.3473, 0.5095, 0.9435], ["Ti", 0.506, 0.3395, 0.667], ["O", 0.3599, 0.1122, 0.8483], ["O", 0.3241, 0.6475, 0.9643], ["O", 0.6406, 0.6088, 0.7409], ["O", 0.6041, 0.312, 0.8272], ["Sc", 0.6716, 0.7262, 0.9322], ["Sc", 0.3091, 0.0051, 0.664], ["O", 0.6401, 0.8162, 0.8603], ["O", 0.4134, 0.367, 0.8033], ["O", 0.9719, 0.2776, 0.9161]]}, "structure_after_r2scan": {"lattice_angstrom": [[9.228, 5.328, 0.0], [-9.228, 5.328, 0.0], [0.0, 0.0, 45.391]], "sites_fractional": [["Si", 0.9993, 0.4972, 0.6037], ["Si", 0.1672, 0.8313, 0.6037], ["Si", 0.0014, 0.9973, 0.6041], ["Si", 0.1674, 0.333, 0.6035], ["Si", 0.334, 0.6653, 0.6047], ["Si", 0.3364, 0.1681, 0.6029], ["Si", 0.5014, 0.4982, 0.6029], ["Si", 0.6663, 0.8317, 0.6045], ["Si", 0.4987, 0.9967, 0.6029], ["Si", 0.6678, 0.3325, 0.6019], ["Si", 0.8351, 0.6629, 0.6039], ["Si", 0.8356, 0.1651, 0.6026], ["C", 0.1672, 0.6641, 0.5905], ["C", 0.334, 0.9998, 0.5896], ["C", 0.1676, 0.1658, 0.5904], ["C", 0.3348, 0.4995, 0.5902], ["C", 0.5, 0.8314, 0.5901], ["C", 0.5016, 0.3334, 0.589], ["C", 0.6684, 0.666, 0.5905], ["C", 0.8341, 0.9973, 0.5904], ["C", 0.6668, 0.1641, 0.5897], ["C", 0.8345, 0.4982, 0.5893], ["C", 0.0001, 0.8309, 0.5902], ["C", 0.0013, 0.3324, 0.5895], ["Si", 0.1667, 0.666, 0.5487], ["Si", 0.3334, 0.9999, 0.5482], ["Si", 0.1666, 0.1664, 0.5485], ["Si", 0.3335, 0.5001, 0.5484], ["Si", 0.4998, 0.8327, 0.5484], ["Si", 0.5001, 0.3334, 0.5478], ["Si", 0.6671, 0.6667, 0.5486], ["Si", 0.8333, 0.9991, 0.5485], ["Si", 0.6665, 0.166, 0.5481], ["Si", 0.8338, 0.5, 0.548], ["Si", 0.9998, 0.8327, 0.5485], ["Si", 0.0004, 0.3334, 0.5482], ["C", 0.1667, 0.5, 0.5345], ["C", 0.3333, 0.8333, 0.5345], ["C", 0.1667, 1.0, 0.5345], ["C", 0.3333, 0.3333, 0.5345], ["C", 0.5, 0.6667, 0.5345], ["C", 0.5, 0.1667, 0.5345], ["C", 0.6667, 0.5, 0.5345], ["C", 0.8333, 0.8333, 0.5345], ["C", 0.6667, 1.0, 0.5345], ["C", 0.8333, 0.3333, 0.5345], ["C", 0.0, 0.6667, 0.5345], ["C", 0.0, 0.1667, 0.5345], ["Si", 0.1667, 0.5, 0.4928], ["Si", 0.3333, 0.8333, 0.4928], ["Si", 0.1667, 1.0, 0.4928], ["Si", 0.3333, 0.3333, 0.4928], ["Si", 0.5, 0.6667, 0.4928], ["Si", 0.5, 0.1667, 0.4928], ["Si", 0.6667, 0.5, 0.4928], ["Si", 0.8333, 0.8333, 0.4928], ["Si", 0.6667, 1.0, 0.4928], ["Si", 0.8333, 0.3333, 0.4928], ["Si", 0.0, 0.6667, 0.4928], ["Si", 0.0, 0.1667, 0.4928], ["C", 0.1667, 0.6667, 0.4789], ["C", 0.3333, 0.0, 0.4789], ["C", 0.1667, 0.1667, 0.4789], ["C", 0.3333, 0.5, 0.4789], ["C", 0.5, 0.8333, 0.4789], ["C", 0.5, 0.3333, 0.4789], ["C", 0.6667, 0.6667, 0.4789], ["C", 0.8333, 0.0, 0.4789], ["C", 0.6667, 0.1667, 0.4789], ["C", 0.8333, 0.5, 0.4789], ["C", 0.0, 0.8333, 0.4789], ["C", 0.0, 0.3333, 0.4789], ["Si", 0.1667, 0.6667, 0.4373], ["Si", 0.3333, 0.0, 0.4373], ["Si", 0.1667, 0.1667, 0.4373], ["Si", 0.3333, 0.5, 0.4373], ["Si", 0.5, 0.8333, 0.4373], ["Si", 0.5, 0.3333, 0.4373], ["Si", 0.6667, 0.6667, 0.4373], ["Si", 0.8333, 0.0, 0.4373], ["Si", 0.6667, 0.1667, 0.4373], ["Si", 0.8333, 0.5, 0.4373], ["Si", 0.0, 0.8333, 0.4373], ["Si", 0.0, 0.3333, 0.4373], ["C", 1.0, 0.5, 0.4236], ["C", 0.1667, 0.8333, 0.4236], ["C", 0.0, 0.0, 0.4236], ["C", 0.1667, 0.3333, 0.4236], ["C", 0.3333, 0.6667, 0.4236], ["C", 0.3333, 0.1667, 0.4236], ["C", 0.5, 0.5, 0.4236], ["C", 0.6667, 0.8333, 0.4236], ["C", 0.5, 1.0, 0.4236], ["C", 0.6667, 0.3333, 0.4236], ["C", 0.8333, 0.6667, 0.4236], ["C", 0.8333, 0.1667, 0.4236], ["Si", 1.0, 0.5, 0.3819], ["Si", 0.1667, 0.8333, 0.3819], ["Si", 0.0, 0.0, 0.3819], ["Si", 0.1667, 0.3333, 0.3819], ["Si", 0.3333, 0.6667, 0.3819], ["Si", 0.3333, 0.1667, 0.3819], ["Si", 0.5, 0.5, 0.3819], ["Si", 0.6667, 0.8333, 0.3819], ["Si", 0.5, 1.0, 0.3819], ["Si", 0.6667, 0.3333, 0.3819], ["Si", 0.8333, 0.6667, 0.3819], ["Si", 0.8333, 0.1667, 0.3819], ["C", 0.1667, 0.6667, 0.368], ["C", 0.3333, 0.0, 0.368], ["C", 0.1667, 0.1667, 0.368], ["C", 0.3333, 0.5, 0.368], ["C", 0.5, 0.8333, 0.368], ["C", 0.5, 0.3333, 0.368], ["C", 0.6667, 0.6667, 0.368], ["C", 0.8333, 0.0, 0.368], ["C", 0.6667, 0.1667, 0.368], ["C", 0.8333, 0.5, 0.368], ["C", 0.0, 0.8333, 0.368], ["C", 0.0, 0.3333, 0.368], ["H", 0.1667, 0.6667, 0.3444], ["H", 0.3333, 0.0, 0.3444], ["H", 0.1667, 0.1667, 0.3444], ["H", 0.3333, 0.5, 0.3444], ["H", 0.5, 0.8333, 0.3444], ["H", 0.5, 0.3333, 0.3444], ["H", 0.6667, 0.6667, 0.3444], ["H", 0.8333, 0.0, 0.3444], ["H", 0.6667, 0.1667, 0.3444], ["H", 0.8333, 0.5, 0.3444], ["H", 0.0, 0.8333, 0.3444], ["H", 0.0, 0.3333, 0.3444], ["Si", 0.9963, 0.5031, 0.9992], ["Si", 0.166, 0.8339, 0.9999], ["Si", 0.0008, 0.0069, 0.999], ["Si", 0.1681, 0.3342, 0.0012], ["Si", 0.3299, 0.6631, 0.9996], ["Si", 0.3315, 0.1659, 0.9999], ["Si", 0.5005, 0.5028, 0.0012], ["Si", 0.6622, 0.8333, 0.0023], ["Si", 0.4986, 0.9991, 0.0007], ["Si", 0.668, 0.3368, 0.9992], ["Si", 0.8317, 0.668, 0.0002], ["Si", 0.8287, 0.1647, 0.9996], ["C", 0.165, 0.6667, 0.0131], ["C", 0.3327, 0.0004, 0.0141], ["C", 0.1675, 0.1678, 0.0144], ["C", 0.3335, 0.5007, 0.0149], ["C", 0.4951, 0.8321, 0.0144], ["C", 0.4995, 0.3339, 0.0128], ["C", 0.6664, 0.6682, 0.0146], ["C", 0.8319, 0.0005, 0.0141], ["C", 0.6644, 0.1683, 0.0135], ["C", 0.8316, 0.5017, 0.0144], ["C", 0.9996, 0.8364, 0.0125], ["C", 0.998, 0.3343, 0.0123], ["Si", 0.1663, 0.6665, 0.0551], ["Si", 0.3332, 0.9999, 0.0555], ["Si", 0.167, 0.1666, 0.0555], ["Si", 0.3334, 0.5002, 0.0558], ["Si", 0.4984, 0.8328, 0.0557], ["Si", 0.4998, 0.3331, 0.0551], ["Si", 0.6668, 0.6668, 0.0558], ["Si", 0.8335, 0.0002, 0.0554], ["Si", 0.6662, 0.1671, 0.0552], ["Si", 0.833, 0.5001, 0.0555], ["Si", 0.9999, 0.834, 0.0548], ["Si", 0.9993, 0.3334, 0.0548], ["C", 0.1667, 0.5, 0.0692], ["C", 0.3333, 0.8333, 0.0692], ["C", 0.1667, 1.0, 0.0692], ["C", 0.3333, 0.3333, 0.0692], ["C", 0.5, 0.6667, 0.0692], ["C", 0.5, 0.1667, 0.0692], ["C", 0.6667, 0.5, 0.0692], ["C", 0.8333, 0.8333, 0.0692], ["C", 0.6667, 1.0, 0.0692], ["C", 0.8333, 0.3333, 0.0692], ["C", 0.0, 0.6667, 0.0692], ["C", 0.0, 0.1667, 0.0692], ["Si", 0.1667, 0.5, 0.1109], ["Si", 0.3333, 0.8333, 0.1109], ["Si", 0.1667, 1.0, 0.1109], ["Si", 0.3333, 0.3333, 0.1109], ["Si", 0.5, 0.6667, 0.1109], ["Si", 0.5, 0.1667, 0.1109], ["Si", 0.6667, 0.5, 0.1109], ["Si", 0.8333, 0.8333, 0.1109], ["Si", 0.6667, 1.0, 0.1109], ["Si", 0.8333, 0.3333, 0.1109], ["Si", 0.0, 0.6667, 0.1109], ["Si", 0.0, 0.1667, 0.1109], ["C", 0.1667, 0.6667, 0.1248], ["C", 0.3333, 0.0, 0.1248], ["C", 0.1667, 0.1667, 0.1248], ["C", 0.3333, 0.5, 0.1248], ["C", 0.5, 0.8333, 0.1248], ["C", 0.5, 0.3333, 0.1248], ["C", 0.6667, 0.6667, 0.1248], ["C", 0.8333, 0.0, 0.1248], ["C", 0.6667, 0.1667, 0.1248], ["C", 0.8333, 0.5, 0.1248], ["C", 0.0, 0.8333, 0.1248], ["C", 0.0, 0.3333, 0.1248], ["Si", 0.1667, 0.6667, 0.1664], ["Si", 0.3333, 0.0, 0.1664], ["Si", 0.1667, 0.1667, 0.1664], ["Si", 0.3333, 0.5, 0.1664], ["Si", 0.5, 0.8333, 0.1664], ["Si", 0.5, 0.3333, 0.1664], ["Si", 0.6667, 0.6667, 0.1664], ["Si", 0.8333, 0.0, 0.1664], ["Si", 0.6667, 0.1667, 0.1664], ["Si", 0.8333, 0.5, 0.1664], ["Si", 0.0, 0.8333, 0.1664], ["Si", 0.0, 0.3333, 0.1664], ["C", 1.0, 0.5, 0.1802], ["C", 0.1667, 0.8333, 0.1802], ["C", 0.0, 0.0, 0.1802], ["C", 0.1667, 0.3333, 0.1802], ["C", 0.3333, 0.6667, 0.1802], ["C", 0.3333, 0.1667, 0.1802], ["C", 0.5, 0.5, 0.1802], ["C", 0.6667, 0.8333, 0.1802], ["C", 0.5, 1.0, 0.1802], ["C", 0.6667, 0.3333, 0.1802], ["C", 0.8333, 0.6667, 0.1802], ["C", 0.8333, 0.1667, 0.1802], ["Si", 1.0, 0.5, 0.2219], ["Si", 0.1667, 0.8333, 0.2219], ["Si", 0.0, 0.0, 0.2219], ["Si", 0.1667, 0.3333, 0.2219], ["Si", 0.3333, 0.6667, 0.2219], ["Si", 0.3333, 0.1667, 0.2219], ["Si", 0.5, 0.5, 0.2219], ["Si", 0.6667, 0.8333, 0.2219], ["Si", 0.5, 1.0, 0.2219], ["Si", 0.6667, 0.3333, 0.2219], ["Si", 0.8333, 0.6667, 0.2219], ["Si", 0.8333, 0.1667, 0.2219], ["C", 0.1667, 0.6667, 0.2358], ["C", 0.3333, 0.0, 0.2358], ["C", 0.1667, 0.1667, 0.2358], ["C", 0.3333, 0.5, 0.2358], ["C", 0.5, 0.8333, 0.2358], ["C", 0.5, 0.3333, 0.2358], ["C", 0.6667, 0.6667, 0.2358], ["C", 0.8333, 0.0, 0.2358], ["C", 0.6667, 0.1667, 0.2358], ["C", 0.8333, 0.5, 0.2358], ["C", 0.0, 0.8333, 0.2358], ["C", 0.0, 0.3333, 0.2358], ["H", 0.1667, 0.6667, 0.2593], ["H", 0.3333, 0.0, 0.2593], ["H", 0.1667, 0.1667, 0.2593], ["H", 0.3333, 0.5, 0.2593], ["H", 0.5, 0.8333, 0.2593], ["H", 0.5, 0.3333, 0.2593], ["H", 0.6667, 0.6667, 0.2593], ["H", 0.8333, 0.0, 0.2593], ["H", 0.6667, 0.1667, 0.2593], ["H", 0.8333, 0.5, 0.2593], ["H", 0.0, 0.8333, 0.2593], ["H", 0.0, 0.3333, 0.2593], ["O", 0.776, 0.9232, 0.7437], ["Sc", 0.1462, 0.4404, 0.7389], ["O", 0.1093, 0.8059, 0.7502], ["O", 0.6824, 0.3534, 0.9627], ["O", 0.6452, 0.0144, 0.6937], ["O", 0.0075, 0.997, 0.6401], ["Ti", 0.8327, 0.2877, 0.7672], ["O", 0.6855, 0.1314, 0.7441], ["O", 0.7538, 0.5927, 0.9114], ["O", 0.2849, 0.2315, 0.8636], ["Sc", 0.7144, 0.9592, 0.8784], ["O", 0.8302, 0.6463, 0.64], ["O", 0.6565, 0.8232, 0.6407], ["Ti", 0.517, 0.2145, 0.7847], ["O", 0.8727, 0.4243, 0.908], ["O", 0.0107, 0.0366, 0.9638], ["O", 0.0912, 0.0575, 0.9045], ["O", 0.8367, 0.3373, 0.6849], ["O", 0.6301, 0.0132, 0.842], ["Ti", 0.8643, 0.513, 0.6687], ["Ti", 0.9965, 0.9769, 0.6801], ["O", 0.5033, 0.6653, 0.6876], ["Ti", 0.7877, 0.233, 0.837], ["Ti", 0.6776, 0.994, 0.9409], ["Sc", 0.6762, 0.1667, 0.6628], ["O", 0.8363, 0.1695, 0.6386], ["O", 0.7641, 0.9082, 0.919], ["Sc", 0.3407, 0.4425, 0.8777], ["O", 0.9797, 0.5165, 0.9635], ["O", 0.1807, 0.8446, 0.9636], ["O", 0.1648, 0.4364, 0.6952], ["O", 0.3329, 0.7765, 0.8412], ["O", 0.3531, 0.8848, 0.697], ["Ti", 0.8276, 0.4957, 0.9406], ["O", 0.9974, 0.6399, 0.693], ["O", 0.4546, 0.0245, 0.793], ["O", 0.8431, 0.8203, 0.6911], ["O", 0.4765, 0.6053, 0.9123], ["Sc", 0.0029, 0.3093, 0.6683], ["O", 0.6077, 0.0168, 0.9077], ["O", 0.1699, 0.4879, 0.8804], ["O", 0.5011, 0.4895, 0.6398], ["O", 0.3303, 0.1504, 0.9634], ["O", 0.5063, 0.1763, 0.6854], ["Sc", 0.6822, 0.6759, 0.6684], ["Sc", 0.463, 0.3963, 0.7343], ["O", 0.168, 0.3425, 0.6397], ["Ti", 0.203, 0.0383, 0.8773], ["O", 0.3051, 0.4787, 0.8329], ["Sc", 0.1727, 0.57, 0.8373], ["Ti", 0.3308, 0.9954, 0.9451], ["O", 0.8598, 0.1722, 0.8687], ["O", 0.3889, 0.3574, 0.6908], ["O", 0.6441, 0.8274, 0.9665], ["O", 0.665, 0.3302, 0.6383], ["Ti", 0.9674, 0.7612, 0.8254], ["O", 0.8726, 0.7816, 0.7958], ["Ti", 0.9758, 0.3574, 0.8883], ["Sc", 0.7136, 0.7373, 0.7677], ["O", 0.1877, 0.3392, 0.9655], ["Ti", 0.4601, 0.2727, 0.8435], ["O", 0.1771, 0.8386, 0.6391], ["Sc", 0.331, 0.4946, 0.6683], ["Sc", 0.5027, 0.0665, 0.7224], ["O", 0.8459, 0.6111, 0.8481], ["Ti", 0.1556, 0.7742, 0.7142], ["Ti", 0.714, 0.6115, 0.8723], ["O", 0.9805, 0.4828, 0.76], ["O", 0.4525, 0.2004, 0.7457], ["O", 0.8187, 0.6595, 0.964], ["O", 0.0815, 0.6872, 0.8104], ["O", 0.3086, 0.4146, 0.7565], ["O", 0.1521, 0.9603, 0.6941], ["O", 0.0759, 0.9123, 0.8503], ["O", 0.4954, 0.9925, 0.9637], ["O", 0.3545, 0.1798, 0.6393], ["Ti", 0.1182, 0.6594, 0.772], ["O", 0.2285, 0.5758, 0.7883], ["O", 0.2748, 0.3417, 0.9169], ["Ti", 0.8086, 0.0717, 0.7236], ["O", 0.678, 0.4846, 0.6832], ["O", 0.9479, 0.4115, 0.8465], ["O", 0.5359, 0.4508, 0.8632], ["O", 0.4972, 0.9942, 0.6399], ["Ti", 0.3643, 0.516, 0.7944], ["Ti", 0.0976, 0.1803, 0.9335], ["O", 0.8051, 0.1471, 0.9641], ["O", 0.7029, 0.3447, 0.7771], ["O", 0.3436, 0.665, 0.641], ["O", 0.9569, 0.2445, 0.7419], ["O", 0.298, 0.9876, 0.9073], ["O", 0.2176, 0.6615, 0.7336], ["O", 0.8498, 0.2123, 0.8009], ["O", 0.5342, 0.6683, 0.7922], ["O", 0.9548, 0.1198, 0.6918], ["O", 0.9862, 0.486, 0.64], ["Sc", 0.496, 0.8282, 0.6699], ["O", 0.5067, 0.5176, 0.9646], ["Ti", 0.4455, 0.9606, 0.8324], ["Ti", 0.3533, 0.5048, 0.9427], ["Ti", 0.5089, 0.3362, 0.6661], ["O", 0.3789, 0.0685, 0.8523], ["O", 0.3247, 0.6403, 0.9638], ["O", 0.6342, 0.5645, 0.7439], ["O", 0.6279, 0.2639, 0.8335], ["Sc", 0.6824, 0.7044, 0.936], ["Sc", 0.3063, 0.9963, 0.6642], ["O", 0.7078, 0.7699, 0.866], ["O", 0.4278, 0.3023, 0.8047], ["O", 0.9886, 0.2449, 0.9181]]}, "definitions": "The barrier for holes is the channel's valence edge less the insulator's, and that for electrons is the insulator's conduction edge less the channel's. By our own rule, the glass's valence edge passes over one filled level for every 20 anions, which in oxides usually puts it 0.2 to 0.7 eV under the highest, and with nitrogen can put it further. Its conduction edge passes over up to as many empty levels that are spread over fewer than ten atoms.", "run_times": ["r²SCAN and HSE06 on the channel's crystal (8 atoms): 8 s on 16 vCPUs (Intel Xeon).", "melt, quench and vibrations of the glass with PET-MAD, 6 runs (112 atoms): 1,436 to 2,249 s each on 4 vCPUs (AMD EPYC, Intel Xeon).", "r²SCAN relaxation of the glass in the DFT code, 6 runs (112 atoms): 162 to 376 s each on 16 vCPUs (AMD EPYC, Intel Xeon).", "levels of the glass in the DFT code, once with HSE06 and twice with dielectric-dependent PBE0, 6 runs (112 atoms): 349 to 673 s each on 16 vCPUs (AMD EPYC, Intel Xeon).", "melt and quench of the insulator on the channel with PET-MAD, 10 runs (278 atoms): 983 to 1,704 s each on 16 vCPUs (AMD EPYC, Intel Xeon).", "r²SCAN relaxation of the stack in the DFT code, 10 runs (374 atoms): 190 to 573 s each on 16 vCPUs (AMD EPYC, Intel Xeon)."]}